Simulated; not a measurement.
{"formula": "ScZrRuRh", "space_group": "P4mm", "property": "electric field gradients and quadrupole couplings", "method": {"name": "r²SCAN", "program": "dft", "known_error": "In our tests on 74 crystals, 83 quadrupole couplings of various elements lay typically 10% from the measured ones, and within 25% four times in five, though small ones can be far off."}, "notes": ["The gradients are for atoms at rest. Vzz is the tensor's principal value of largest size. A coupling is the size of eQVzz/h, for the isotope's tabulated quadrupole moment Q (Stone, IAEA, INDC(NDS)-0833, 2021)."], "caution": "Some of these results are doubtful; see the notes after them.", "structure": {"cell": {"a": 3.249, "c": 6.443}, "sites": [["Sc", "1a", 0, 0, 0], ["Zr", "1a", 0, 0, 0.4931], ["Ru", "1b", 0.5, 0.5, 0.2512], ["Rh", "1b", 0.5, 0.5, 0.7463]], "relaxed_in": "r²SCAN", "starting_structure": "a calculated one from the Alexandria database"}, "values": {"sites": {"Sc": {"Vzz_1e21_V_per_m2": 0.08, "asymmetry": 0.0, "Vzz_axis": "along c", "isotope": "45Sc", "quadrupole_coupling_size_MHz": 0.439, "highest_NQR_line_MHz": 0.094}, "Zr": {"Vzz_1e21_V_per_m2": 1.08, "asymmetry": 0.0, "isotope": "91Zr", "quadrupole_coupling_size_MHz": 4.59, "highest_NQR_line_MHz": 1.38}, "Ru": {"Vzz_1e21_V_per_m2": 1.43, "asymmetry": 0.0, "isotope": "101Ru", "quadrupole_coupling_size_MHz": 15.9, "highest_NQR_line_MHz": 4.76}, "Rh": {"Vzz_1e21_V_per_m2": -4.38, "asymmetry": 0.0}}}, "ground_state": {"method": "r²SCAN", "program": "dft", "energy_above_hull_meV_per_atom": 29, "magnetic_order": "none"}, "notes_on_the_results": {"notes": ["At Sc, a coarser mesh of k-points changes the gradient by 15%.", "At Zr, Ru and Rh, a coarser mesh of k-points may change the gradient by up to a quarter, or by 0.04 × 10²¹ V/m² where it is small."]}, "run_times": {"this_property": ["r²SCAN single point with electric field gradients (4 atoms, 14,872 k-points): 24 s on 16 vCPUs (AMD EPYC).", "r²SCAN single point with electric field gradients (4 atoms, 5,776 k-points): 38 s on 4 vCPUs (AMD EPYC).", "Together these used 8.9 vCPU-minutes."]}}